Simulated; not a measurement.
{"formula": "HgPaF6", "space_group": "Fm-3m", "property": "magnetic ground state among collinear orders", "method": {"name": "r²SCAN", "program": "dft", "known_error": "On insulators without a U in our tests, it told rightly whether a magnet has a net moment or is an antiferromagnet in 124 of 135, missed measured ordered moments by 0.4 μB on average, and gave an order to 9 of 22 that really have none. Its competing phases and elements may have used any of our builds. Put on one zero, their energies agreed within 0.13 meV per atom in nine of ten, but about one magnetic run in fifty ended in another state."}, "notes": ["The moments are spins alone, and a site's is that within a sphere whose radius is about 0.4 of its atom's shortest bond.", "The values with spin–orbit coupling rest on a further run, with no atom moved and the spins started along c. All the others leave it out.", "Few compounds of Pa have been made, so a missing competing phase is likelier than usual."], "caution": "Some of these results are doubtful; see the notes after them.", "values": {"magnetic_order": "ferromagnetic", "kind_of_order_is_decided_in_this_method": false, "net_moment_μB_per_formula_unit": 1.0, "magnetisation_T": 0.055, "site_moments_μB": {"Hg": 0.34, "Pa": 0.05}, "with_spin_orbit": {"sizes_of_spin_moments_μB": {"Hg": 0.34}, "net_spin_moment_μB_per_formula_unit": 1.0}, "without_it_on_the_same_k_points": {"sizes_of_spin_moments_μB": {"Hg": 0.34}, "net_spin_moment_μB_per_formula_unit": 1.0}, "list_of_orders": [{"order": "parallel spins", "energy_meV_per_magnetic_atom": 0}, {"order": "spins opposed in half of the Hg–Hg pairs at 6.70 Å", "energy_meV_per_magnetic_atom": 0.2}, {"order": "spins opposed in 2/3 of the Hg–Hg pairs at 6.70 Å", "energy_meV_per_magnetic_atom": 0.2}, {"order": "no moments", "energy_meV_per_magnetic_atom": 216}]}, "structure": {"cell": {"a": 9.469}, "sites": [["Hg", "4a", 0, 0, 0], ["Pa", "4b", 0.5, 0.5, 0.5], ["F", "24e", 0.2778, 0, 0]], "relaxed_in": "r²SCAN", "starting_structure": "a calculated one from the Alexandria database"}, "ground_state": {"method": "r²SCAN", "program": "dft", "energy_above_hull_meV_per_atom": 179}, "notes_on_the_results": {"notes": ["By their coarse meshes of k-points, the list's energies can be several meV off.", "The lowest orders that were compared lie within 1 meV per magnetic atom of each other, so in this method the crystal would order only below about 10 K, if at all, unless other pairs of spins couple more strongly.", "The magnetic order is undecided, since the lowest states are too close to rank with confidence. One of them has opposed spins and no net moment, and the values are for another.", "This is the lowest state found from four collinear starts. The list's distances and energies, per Hg, are from rougher runs with fewer k-points, on the structure relaxed from parallel spins. With the full k-points, and relaxed only where that promised a gain, the best other state lies 0.2 meV per Hg higher. The gap depends on the order: in r²SCAN and on the same k-points, another state, with opposed spins and no net moment, has a gap that is 0.08 eV wider. In the list, the state at +216 is a metal.", "At its size, the gap in r²SCAN is typically 20 to 40% too narrow, by our tests, and can be under half the real one."]}}